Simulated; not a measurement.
{"material": "Rh(111) on Al₂SiO₅(101) (andalusite structure)", "family": "metal films on oxides and halides", "design": {"metal": "Rh(111)", "substrate": "Al2SiO5(101)"}, "interface": "Rh(111) on Al₂SiO₅(101) (andalusite structure)", "metal_structure": "fcc", "model": "A clean film on a clean face, at 0 K. It is strained to a common cell with at least six of its atoms to a layer, and never to a smaller one or a multiple of that, even where the two lattices match, so it usually meets the face at many different sites. The work of adhesion is the work to part them, or twice the metal's surface energy if that is less. The contact angle follows from it by the Young–Dupré equation.", "method": "r²SCAN+rVV10 with PAW at 450 eV, in the DFT code. The learned potential PET-MAD searched for the face's reconstruction and the film's placing, and DFT relaxed the lowest that it found, with the ceramic's lower half held and the film's outer layers rigid. There is no dipole correction. Each material's crystal and surface energy, and an insulator's band edges, were calculated once beforehand, and aren't among this design's timed runs.", "check_against_measurements": {"summary": "The work of adhesion was compared with published wetting, mostly read at second hand (Harding 1970, Ogino 1973, Li 1992, Gladkikh 2015, and others). Nearly all is of liquid drops, whose works were divided by 0.78, the median ratio of the liquids' measured tensions to the calculated surface energies. On 46 pairs, changes were 0.73 J/m² off, against 0.84 for predicting none, but changes of substrate alone were no better than predicting none, and Fe, Co and Ni on silica came out about 1 J/m² too low. So the least change is supported only for a change of metal. A single contact angle, fitted to all pairs, does better, at 0.60. Pairs that reacted in the laboratory were left out, though some are allowed here, such as Ti on MgO. The angle was not scored, and the height and the barrier are unchecked. Three pairs that were found later, on Y₂O₃ and BaTiO₃, were missed by 0.4 to 0.6 J/m², and leave those figures nearly as they are. Only 16 of the listed crystals were compared, so the rest are unchecked, as are films of Sb, Bi and compounds.", "properties": {"work of adhesion": {"bar": "missed, with an error in a change of 0.73 J/m² where at most 0.45 was allowed, and 73% of signs right where 80% were needed", "least_change_taken_as_resolved": "0.8 J/m²"}}, "failed": {"a work of adhesion's change between two substrates": "an error in a change of 0.68 J/m², against a bar of 0.45 and 0.60 for predicting no change"}}, "work_of_adhesion_J_per_m2": 0.95, "work_to_part_J_per_m2": 0.95, "work_to_part_before_sides_relax_J_per_m2": 1.86, "work_to_part_by_PET_MAD_J_per_m2": 0.53, "given_back_as_sides_relax_J_per_m2": {"film": 0.08, "ceramic": 0.82}, "contact_angle_degrees": 130, "metal_surface_energy_J_per_m2": 2.67, "ceramic_surface_energy_mean_of_both_faces_J_per_m2": 1.45, "first_layer_above_highest_ceramic_atom_angstrom": 1.9, "first_layer_to_nearest_ceramic_atom": {"Rh–O": {"least_angstrom": 2.01, "mean_angstrom": 2.82, "film_atoms": 12, "film_atoms_near_the_least": 4, "near_means_within_angstrom": 0.35}, "Rh–Si": {"least_angstrom": 3.14, "mean_angstrom": 3.78, "film_atoms": 12, "film_atoms_near_the_least": 6, "near_means_within_angstrom": 0.35}, "Rh–Al": {"least_angstrom": 2.99, "mean_angstrom": 3.4, "film_atoms": 12, "film_atoms_near_the_least": 6, "near_means_within_angstrom": 0.35}}, "in_the_top_angstrom_of_a_cell_of_the_bare_face": "4 O, 2 Si and 2 Al", "area_angstrom2": 75.2, "film_principal_strains": [0.0289, -0.0195], "angle_as_laid_between_film_shortest_in_plane_bond_and_face_shortest_repeat_degrees": 0.0, "k_mesh": [3, 3, 1], "electron_barrier_with_HSE06_edges_eV": 3.2, "ceramic_HSE06_gap_on_its_mesh_eV": 6.85, "barrier_range_over_the_middle_atoms_eV": 0.6, "barrier_definition": "The bulk's HSE06 conduction edge, lined up on the electrostatic potential at the slab's middle atoms, less the slab's r²SCAN+rVV10 Fermi level. The range is the span of those atoms' line-ups. That span is between single sites of a thin, relaxed slab, and isn't the mean's error. In 173 test designs the innermost atoms alone moved the mean by at most about 0.25 eV.", "bulk_HSE06_and_r2SCAN_edges_seconds_on_16_CPUs": 148, "crystals": ["Al₂SiO₅ is indexed in Pnnm, with a = 7.768 Å, b = 7.879 Å, c = 5.551 Å, as DFT relaxed it. It started from the Crystallography Open Database's entry 2101671, which PET-MAD relaxed first."], "structure_relaxed_by_PET_MAD": {"cell_angstrom": [[0.0, 7.879, 0.0], [-9.548, 0.0, 0.0], [0.0, 0.0, 28.041]], "elements": ["O", "O", "O", "O", "Si", "Si", "Al", "Al", "Al", "Al", "O", "O", "O", "O", "O", "O", "O", "O", "O", "O", "O", "O", "Al", "Al", "Al", "Al", "Si", "Si", "O", "O", "O", "O", "O", "O", "O", "O", "Si", "Si", "Al", "Al", "Al", "Al", "O", "O", "O", "O", "O", "O", "O", "O", "O", "O", "O", "O", "Al", "Al", "Al", "Al", "Si", "Si", "O", "O", "O", "O", "Rh", "Rh", "Rh", "Rh", "Rh", "Rh", "Rh", "Rh", "Rh", "Rh", "Rh", "Rh", "Rh", "Rh", "Rh", "Rh", "Rh", "Rh", "Rh", "Rh", "Rh", "Rh", "Rh", "Rh", "Rh", "Rh", "Rh", "Rh", "Rh", "Rh", "Rh", "Rh", "Rh", "Rh", "Rh", "Rh", "Rh", "Rh", "Rh", "Rh", "Rh", "Rh", "Rh", "Rh", "Rh", "Rh", "Rh", "Rh"], "positions_angstrom": [[-2.531, 2.836, 5.5], [-7.305, 1.103, 5.501], [-9.317, 2.972, 5.743], [-4.543, 0.967, 5.743], [-8.151, 2.102, 6.405], [-3.377, 1.837, 6.405], [-6.015, 0.348, 6.413], [-1.241, 3.59, 6.412], [-2.513, 6.768, 7.293], [-7.286, 5.05, 7.292], [-7.08, 3.266, 6.986], [-2.306, 0.673, 6.986], [-6.903, 6.795, 7.153], [-2.129, 5.022, 7.153], [-4.192, 6.745, 7.666], [-8.966, 5.073, 7.666], [-8.707, 1.139, 7.701], [-3.933, 2.8, 7.701], [-6.07, 1.129, 8.038], [-1.296, 2.809, 8.038], [-5.854, 4.717, 8.269], [-1.08, 7.101, 8.269], [-5.653, 2.854, 8.237], [-0.879, 1.085, 8.238], [-7.319, 0.048, 8.715], [-2.545, 3.891, 8.714], [-4.902, 5.906, 8.825], [-0.128, 5.912, 8.825], [-3.765, 5.032, 9.601], [-8.539, 6.787, 9.601], [-5.779, 6.835, 9.797], [-1.005, 4.984, 9.798], [-0.843, 1.064, 10.106], [-5.617, 2.877, 10.107], [-2.849, 2.821, 10.309], [-7.623, 1.118, 10.308], [-1.715, 1.974, 11.144], [-6.492, 1.968, 11.144], [-8.922, 7.9, 11.089], [-4.149, 3.919, 11.088], [-0.981, 5.005, 11.61], [-5.756, 6.815, 11.609], [-0.816, 3.154, 11.803], [-5.59, 0.788, 11.801], [-5.428, 5.038, 11.765], [-0.654, 6.782, 11.766], [-7.522, 6.839, 12.036], [-2.749, 4.982, 12.036], [-2.382, 1.057, 12.366], [-7.155, 2.884, 12.367], [-9.261, 1.09, 12.583], [-4.487, 2.851, 12.586], [-9.06, 4.702, 12.786], [-4.286, 7.121, 12.786], [-8.925, 2.826, 12.956], [-4.149, 1.114, 12.949], [-0.941, 7.789, 13.265], [-5.716, 4.035, 13.264], [-3.358, 5.87, 13.263], [-8.133, 5.952, 13.264], [-6.868, 5.269, 14.016], [-2.094, 6.554, 14.014], [-9.064, 6.945, 14.123], [-4.291, 4.877, 14.121], [-13.931, 7.29, 16.077], [-16.286, 8.569, 16.03], [-9.121, 7.271, 16.117], [-11.517, 8.62, 15.999], [-13.908, 9.836, 15.802], [-16.294, 11.129, 16.005], [-9.133, 9.915, 15.778], [-11.508, 11.178, 16.029], [-13.897, 4.602, 16.12], [-16.272, 5.904, 16.074], [-9.158, 4.581, 16.084], [-11.504, 5.967, 16.075], [-13.093, 5.946, 18.22], [-15.509, 7.225, 18.177], [-8.318, 5.926, 18.219], [-10.702, 7.282, 18.206], [-13.121, 8.578, 18.194], [-15.49, 9.864, 18.169], [-8.332, 8.572, 18.187], [-10.715, 9.888, 18.169], [-13.103, 11.179, 18.189], [-15.477, 4.59, 18.209], [-8.349, 11.173, 18.196], [-10.734, 4.647, 18.179], [-12.275, 4.623, 20.354], [-14.662, 5.936, 20.354], [-7.501, 4.623, 20.354], [-9.888, 5.936, 20.354], [-12.275, 7.25, 20.354], [-14.662, 8.563, 20.354], [-7.501, 7.25, 20.354], [-9.888, 8.563, 20.354], [-12.275, 9.876, 20.354], [-14.662, 11.189, 20.354], [-7.501, 9.876, 20.354], [-9.888, 11.189, 20.354], [-13.866, 7.25, 22.541], [-16.253, 8.563, 22.541], [-9.092, 7.25, 22.541], [-11.479, 8.563, 22.541], [-13.866, 9.876, 22.541], [-16.253, 11.189, 22.541], [-9.092, 9.876, 22.541], [-11.479, 11.189, 22.541], [-13.866, 4.623, 22.541], [-16.253, 5.936, 22.541], [-9.092, 4.623, 22.541], [-11.479, 5.936, 22.541]]}, "structure_relaxed_by_DFT": {"cell_angstrom": [[0.0, 7.879, 0.0], [-9.548, 0.0, 0.0], [0.0, 0.0, 28.041]], "elements": ["O", "O", "O", "O", "Si", "Si", "Al", "Al", "Al", "Al", "O", "O", "O", "O", "O", "O", "O", "O", "O", "O", "O", "O", "Al", "Al", "Al", "Al", "Si", "Si", "O", "O", "O", "O", "O", "O", "O", "O", "Si", "Si", "Al", "Al", "Al", "Al", "O", "O", "O", "O", "O", "O", "O", "O", "O", "O", "O", "O", "Al", "Al", "Al", "Al", "Si", "Si", "O", "O", "O", "O", "Rh", "Rh", "Rh", "Rh", "Rh", "Rh", "Rh", "Rh", "Rh", "Rh", "Rh", "Rh", "Rh", "Rh", "Rh", "Rh", "Rh", "Rh", "Rh", "Rh", "Rh", "Rh", "Rh", "Rh", "Rh", "Rh", "Rh", "Rh", "Rh", "Rh", "Rh", "Rh", "Rh", "Rh", "Rh", "Rh", "Rh", "Rh", "Rh", "Rh", "Rh", "Rh", "Rh", "Rh", "Rh", "Rh", "Rh", "Rh"], "positions_angstrom": [[-2.531, 2.836, 5.5], [-7.305, 1.103, 5.501], [-9.317, 2.972, 5.743], [-4.543, 0.967, 5.743], [-8.151, 2.102, 6.405], [-3.377, 1.837, 6.405], [-6.015, 0.348, 6.413], [-1.241, 3.59, 6.412], [-2.513, 6.768, 7.293], [-7.286, 5.05, 7.292], [-7.08, 3.266, 6.986], [-2.306, 0.673, 6.986], [-6.903, 6.795, 7.153], [-2.129, 5.022, 7.153], [-4.192, 6.745, 7.666], [-8.966, 5.073, 7.666], [-8.707, 1.139, 7.701], [-3.933, 2.8, 7.701], [-6.07, 1.129, 8.038], [-1.296, 2.809, 8.038], [-5.854, 4.717, 8.269], [-1.08, 7.101, 8.269], [-5.653, 2.854, 8.237], [-0.879, 1.085, 8.238], [-7.319, 0.048, 8.715], [-2.545, 3.891, 8.714], [-4.902, 5.906, 8.825], [-0.128, 5.912, 8.825], [-3.765, 5.032, 9.601], [-8.539, 6.787, 9.601], [-5.779, 6.835, 9.797], [-1.005, 4.984, 9.798], [-0.855, 1.063, 10.09], [-5.629, 2.877, 10.092], [-2.864, 2.817, 10.293], [-7.64, 1.123, 10.292], [-1.731, 1.969, 11.132], [-6.509, 1.972, 11.132], [-8.933, 7.9, 11.082], [-4.158, 3.918, 11.084], [-0.994, 5.003, 11.61], [-5.771, 6.814, 11.608], [-0.838, 3.154, 11.794], [-5.613, 0.786, 11.788], [-5.438, 5.042, 11.748], [-0.663, 6.775, 11.748], [-7.54, 6.845, 12.018], [-2.766, 4.974, 12.018], [-2.409, 1.048, 12.339], [-7.184, 2.891, 12.343], [-9.293, 1.088, 12.556], [-4.518, 2.85, 12.561], [-9.082, 4.701, 12.784], [-4.309, 7.118, 12.78], [-8.95, 2.816, 12.943], [-4.174, 1.12, 12.923], [-0.969, 7.777, 13.234], [-5.744, 4.042, 13.236], [-3.382, 5.86, 13.24], [-8.156, 5.96, 13.241], [-6.885, 5.285, 13.989], [-2.112, 6.541, 13.985], [-9.088, 6.953, 14.102], [-4.313, 4.868, 14.1], [-13.93, 7.277, 16.053], [-16.279, 8.57, 16.016], [-9.116, 7.263, 16.084], [-11.508, 8.617, 15.981], [-13.89, 9.821, 15.861], [-16.283, 11.129, 15.983], [-9.118, 9.924, 15.824], [-11.501, 11.176, 16.017], [-13.89, 4.603, 16.088], [-16.278, 5.908, 16.037], [-9.158, 4.589, 16.058], [-11.51, 5.959, 16.04], [-13.088, 5.942, 18.183], [-15.498, 7.228, 18.156], [-8.314, 5.926, 18.182], [-10.699, 7.264, 18.178], [-13.089, 8.566, 18.174], [-15.458, 9.872, 18.166], [-8.308, 8.571, 18.151], [-10.681, 9.876, 18.166], [-13.08, 11.177, 18.154], [-15.474, 4.605, 18.179], [-8.318, 11.18, 18.175], [-10.724, 4.64, 18.158], [-12.26, 4.621, 20.313], [-14.647, 5.935, 20.313], [-7.486, 4.621, 20.313], [-9.873, 5.935, 20.313], [-12.26, 7.248, 20.313], [-14.647, 8.561, 20.313], [-7.486, 7.248, 20.313], [-9.873, 8.561, 20.313], [-12.26, 9.874, 20.313], [-14.647, 11.187, 20.313], [-7.486, 9.874, 20.313], [-9.873, 11.187, 20.313], [-13.851, 7.248, 22.501], [-16.238, 8.561, 22.501], [-9.077, 7.248, 22.501], [-11.464, 8.561, 22.501], [-13.851, 9.874, 22.501], [-16.238, 11.187, 22.501], [-9.077, 9.874, 22.501], [-11.464, 11.187, 22.501], [-13.851, 4.622, 22.501], [-16.238, 5.935, 22.501], [-9.077, 4.622, 22.501], [-11.464, 5.935, 22.501]]}, "run_times": ["search of a film's placings with PET-MAD (112 atoms): 86 s on 16 vCPUs (Intel Xeon).", "r²SCAN+rVV10 relaxation of a slab, 5 runs (48 to 112 atoms): 24 to 229 s each on 16 vCPUs (AMD EPYC, Intel Xeon).", "r²SCAN+rVV10 levels of a slab (112 atoms): 70 s on 16 vCPUs (Intel Xeon)."]}